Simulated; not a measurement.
{"formula": "CsGdZnTe3", "space_group": "Cmcm", "property": "relaxed structure and ground state", "method": {"name": "r²SCAN+D4", "program": "dft", "in_general": "The crystal is relaxed with density functional theory in a plane-wave PAW code, using r²SCAN+D4, with spin. That is r²SCAN, a meta-GGA functional, with the D4 correction for dispersion forces. DFT starts from a learned potential's guess (PET-MAD or PET-OMat) where that lies near the starting structure, and from the starting structure too where the guess goes far. A few collinear magnetic orders are tried wherever a moment survives, and the relaxation keeps the starting symmetry unless such an order lowers it. All this is at 0 K, for perfectly ordered crystals, without zero-point energy, spin–orbit coupling or a Hubbard U. D4 adds an attraction between pairs of atoms, whose strength goes by their elements, their numbers of neighbours and their estimated charges, and a term for triples. For many elements the pairs' strength can change abruptly with the number of neighbours, which put steps of up to 40 meV per atom in the energies of their measured crystals as we scaled the cells. Such steps turned up with Be, Na, Mg, K, Ca, Cr, Mn, Fe, Co, Ni, Rb, Sr, Tc, Ru, Pd, In, Sn, Cs, Ba, Eu, Re, Os, Tl and Pb, though seldom with some of them. Smaller ones, of up to about 7 meV per atom, also turned up with some of the other elements, most often Mo and W.", "caveats": ["Spin–orbit coupling, which is left out, may narrow this gap. In our tests on 257 tellurides, pooled over methods from PBE and r²SCAN to hybrids and G₀W₀, it took 0.2 eV off the gap in the median, and up to 0.6."]}, "notes": ["The dispersion term of r²SCAN+D4 can change abruptly with an atom's number of neighbours. As we scaled measured crystals' cells, this put steps of up to 5 meV per atom in the energies of some with Cs. We didn't check this crystal or its elements' references for such a step. One could make its cell and energy wrong."], "values": {"volume_Å3_per_atom": 36.65, "density_g_per_cm3": 5.58, "formation_energy_eV_per_atom": -1.294, "band_gap_eV": 1.84, "least_direct_gap_eV": 1.84, "magnetic_order": "antiferromagnetic", "net_spin_moment_μB_per_formula_unit": 0.0, "largest_atomic_spin_moment_μB": 7.02}, "structure": {"cell": {"a": 4.428, "b": 16.899, "c": 11.753}, "sites": [["Cs", "4c", 0, 0.2557, 0.25], ["Gd", "4a", 0, 0, 0], ["Zn", "4c", 0, 0.539, 0.25], ["Te", "4c", 0, 0.9418, 0.25], ["Te", "8f", 0, 0.3778, 0.5602]], "relaxed_in": "r²SCAN+D4", "starting_structure": "a measured one from the Crystallography Open Database", "before_relaxation": {"space_group": "Cmcm", "cell": {"a": 4.416, "b": 16.715, "c": 11.699}, "sites": [["Cs", "4c", 0, 0.2562, 0.25], ["Gd", "4a", 0, 0, 0], ["Zn", "4c", 0, 0.54, 0.25], ["Te", "4c", 0, 0.9411, 0.25], ["Te", "8f", 0, 0.3762, 0.5584]]}}, "measured": ["Measured at 153 K: a = 4.416 Å, b = 16.715 Å and c = 11.699 Å (Yao et al., Inorganic Chemistry, 2004; COD 4312032). The relaxed volume is 1.8% larger. In the measured cell, the relaxed fractional coordinates put every atom within 0.04 Å of its measured place."], "notes_on_the_results": {"notes": ["Relaxed CsGdZnTe₃: space group Cmcm, 12 atoms in the primitive cell, 36.65 Å³ per atom, 5.58 g/cm³", "Neighbours: Cs has 8 Te (2 at 3.85, 4 at 3.87 and 2 at 4.19 Å). Gd has 6 Te (2 at 3.10 and 4 at 3.11 Å) [GdTe₆ octahedron]. Zn has 4 Te (2 at 2.64 and 2 at 2.76 Å) [ZnTe₄ tetrahedron, angles 107 to 116°]. Te1 has 2 Zn at 2.76 Å (107° apart), 2 Gd at 3.10 Å and 2 Cs at 3.85 Å. Te2 has 1 Zn at 2.64 Å, 2 Gd at 3.11 Å and 3 Cs (2 at 3.87 and 1 at 4.19 Å). The shortest Gd–Zn distance is 3.74 Å.", "Formation energy: −1.294 eV per atom, from bcc Cs (space group Im-3m), ferromagnetic hcp Gd (space group P6_3/mmc), hcp Zn (space group P6_3/mmc) and trigonal Te (space group P3_121).", "Magnetism: antiferromagnetic, with no net moment. Spins are opposed in all of the Gd–Gd pairs at 4.43 Å and in all at 5.88 Å. The spins form alternating (112) layers, 3.5 Å apart. The pairs that Te bridges at over 140° are Gd–Te–Gd at 5.88 Å (143°), all opposed. The moments within atomic spheres, whose radii are about 0.4 of each atom's shortest bond and so grow with it, are Gd ±7.02 μB.", "This is the lowest state found from nine collinear starts. On the structure relaxed from parallel spins, rougher runs with fewer k-points give the states these energies in meV per Gd, by the share of Gd–Gd pairs that are opposed: this order (all at 4.43 Å, all at 5.88 Å and half at 8.73 Å), −2.6; none at 4.43 Å, all at 5.88 Å and none at 8.73 Å, −1.6; all at 4.43 Å, half at 5.88 Å and half at 8.73 Å, −1.6; none at 4.43 Å, all at 5.88 Å and all at 8.73 Å, −1.6; parallel, 0. With the full k-points, and relaxed only where that promised a gain, this state lies 2.0 meV per Gd below parallel spins. This order promised next to none, so its structure is the one to which the parallel start relaxed. The list leaves out further states, from −0.8 up.", "Band gap (r²SCAN+D4): 1.84 eV, direct. That is in the zone of the magnetic cell, which is twice as large as the crystal's primitive cell and folds its bands. Spin–orbit coupling, which is left out, may narrow this gap. In our tests on 257 tellurides, pooled over methods from PBE and r²SCAN to hybrids and G₀W₀, it took 0.2 eV off the gap in the median, and up to 0.6."]}, "run_times": {"this_calculation": ["r²SCAN+D4 single point, 11 runs (spin-polarised): from 18 s (12 atoms, 20 k-points, light settings) to 84 s (24 atoms, 10 k-points, light settings) on 4 vCPUs (Intel Xeon), summing to 7.7 min.", "r²SCAN+D4 single point, 2 runs (24 atoms, 12 k-points, spin-polarised, light settings): 11 to 15 s each on 16 vCPUs.", "r²SCAN+D4 relaxation, 4 runs (spin-polarised): from 12 s (12 atoms, 120 k-points, 2 steps) to 30 s (12 atoms, 144 k-points, 2 steps) on 16 vCPUs, summing to 83 s.", "r²SCAN+D4 single point with band energies, 2 runs (24 atoms, 72 k-points, spin-polarised): 63 s (bands at 54 k-points) and 1.8 min (bands at 11 k-points) on 16 vCPUs.", "Together these used 1.7 vCPU-hours."]}}